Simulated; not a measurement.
{"material": "amorphous Al₄₄B₃₁Ca₁₇Si₈ oxide", "nominal_atomic_percent": {"Al": 17.92, "B": 12.63, "Ca": 6.92, "O": 59.27, "Si": 3.26}, "how_its_cells_were_made": "The learned potential PET-MAD-S 1.6 cooled 6 melts of about 100 atoms (starting temperature 3300 to 3900 K) at 91 to 110 K/ps, with its pressure corrected to DFT's, to 45% of their starting temperature, and then to 300 K in a few ps. VASP, in r²SCAN+rVV10 without spin, then relaxed each glass's atoms and volume at 0 K. Springs kept the hot anions from pairing. So fast a quench leaves more disorder than a real glass has, and the composition may really crystallise or unmix.", "cell": "Number 4 of 6. One cell's values scatter about the glass's.", "atoms_in_the_cell": {"Al": 19, "B": 13, "Ca": 7, "O": 61, "Si": 3}, "structure": {"method": "A learned potential's quench, last relaxed in r²SCAN+rVV10 by our DFT code.", "cubic_cell_side_angstrom": 10.861, "positions_angstrom": {"Al": [[4.86, 4.52, 4.69], [0.87, 0.34, 4.39], [6.16, 2.16, 7.61], [10.65, 3.54, 7.49], [2.44, 5.06, 6.59], [9.14, 8.13, 8.62], [9.74, 10.12, 6.51], [4.31, 0.02, 5.66], [10.63, 5.32, 4.93], [5.06, 5.15, 0.62], [7.59, 3.2, 3.75], [6.98, 0.54, 5.18], [1.31, 8.24, 8.96], [0.47, 6.54, 10.86], [3.5, 2.29, 0.49], [2.81, 3.08, 8.67], [0.09, 10.43, 1.69], [6.45, 1.19, 10.68], [3.52, 6.47, 8.86]], "B": [[8.76, 1.75, 6.71], [5.81, 9.01, 4.26], [10.51, 4.06, 10.08], [2.68, 7.51, 1.68], [4.85, 7.85, 10.16], [7.19, 3.52, 1.07], [9.21, 7.49, 5.84], [2.18, 9.49, 0.4], [4.81, 6.85, 3.15], [4.63, 3.95, 7.59], [9.35, 7.98, 1.14], [10.37, 2.15, 0.81], [10.26, 3.35, 3.04]], "Ca": [[3.75, 10.82, 9.19], [8.21, 0.32, 2.45], [1.9, 4.46, 2.05], [7.82, 4.94, 6.69], [9.13, 0.73, 9.5], [7.58, 6.36, 2.82], [2.94, 7.59, 5.11]], "O": [[9.76, 6.72, 1.01], [7.37, 10.52, 0.24], [3.44, 7.32, 2.8], [5.83, 7.95, 3.38], [0.41, 0.14, 6.19], [9.83, 1.93, 7.54], [4.3, 2.43, 7.89], [10.14, 2.75, 10.46], [10.76, 4.57, 3.36], [3.08, 10.77, 6.97], [9.48, 9.8, 8.17], [10.11, 9.08, 1.06], [8.8, 7.16, 7.14], [10.48, 10.78, 3.31], [6.64, 4.35, 4.69], [1.58, 6.74, 1.46], [10.85, 2.82, 1.88], [6.97, 1.6, 3.82], [1.85, 9.65, 9.92], [4.76, 1.14, 0.04], [3.06, 6.59, 7.17], [8.61, 0.53, 6.0], [4.05, 4.26, 6.27], [4.73, 6.46, 10.29], [9.3, 2.7, 3.71], [2.8, 1.97, 2.03], [3.02, 8.48, 0.76], [1.57, 3.68, 7.51], [3.69, 3.62, 3.74], [5.39, 5.99, 2.14], [1.42, 5.7, 5.32], [6.91, 1.37, 9.01], [5.59, 8.62, 0.17], [3.72, 4.04, 0.64], [6.89, 9.88, 4.28], [9.95, 4.28, 6.13], [1.98, 9.79, 4.84], [1.96, 6.76, 9.65], [0.46, 4.77, 0.02], [7.76, 8.24, 9.65], [3.76, 4.61, 8.63], [10.06, 4.44, 8.87], [7.7, 2.56, 6.61], [4.22, 8.3, 9.05], [1.74, 10.34, 1.35], [6.01, 4.01, 7.68], [7.65, 4.12, 2.22], [5.77, 0.72, 6.44], [10.06, 0.83, 0.81], [4.62, 6.21, 4.44], [6.46, 4.21, 0.17], [1.32, 8.78, 7.3], [9.6, 8.74, 5.51], [4.09, 1.01, 4.28], [4.75, 9.24, 5.11], [2.43, 2.02, 9.95], [1.65, 1.88, 4.32], [10.58, 7.64, 9.49], [7.43, 2.16, 0.92], [9.23, 6.49, 4.87], [7.95, 8.23, 1.41]], "Si": [[3.11, 2.09, 3.61], [7.17, 8.91, 0.11], [1.74, 10.04, 6.44]]}}, "density": {"method": "The volume that VASP's r²SCAN+rVV10 gave after the learned potential's quench.", "known_error": "It was 4% from the measured density (root mean square) in 45 oxide glasses and dense films.", "g_per_cm3": 2.58}, "thermal_conductivity": {"method": "Calculated by the harmonic theory of Allen and Feldman, in r²SCAN+rVV10 without spin, by our plane-wave PAW DFT code. That relaxed the cell's atoms again at its volume, to 0.003 eV/Å, and found its force constants by perturbation theory, at 500 eV and Γ. They were interpolated to 4×4×4 wavevectors, with the long-ranged forces of the Born charges. A mode's diffusivity sums its couplings to the others by the heat flux, and we gave that sum's delta function a Gaussian's standard deviation of 1.5 meV, which is four spacings of the lower half of the modes. The modes have Bose–Einstein statistics, and the structure is frozen at every temperature. Anharmonicity, the long free paths of sound waves, any electrons' heat and a film's interfaces are left out.", "known_error": "It usually reads low, and it failed its check on films. For about 55 bulk oxide glasses at room temperature, it gave a median 0.8 of the measured value, and 0.65 to 1.1 for eight in ten. About a quarter of those were measured as diffusivities, which we multiplied by our own heat capacities. For 19 oxide and nitride films the median was 0.8 too, but that range was 0.5 to 1.6, and it predicted the changes between one laboratory's films no better than assuming none. In–Zn and In–Ga–Zn oxides read 0.45 to 0.75, and no oxide of Hf or Zr could be checked. Other temperatures are nearly unchecked, and the cold values can be much lower still, as Si₃N₄'s was at 100 K.", "at_300_k_w_per_m_k": 0.882, "along_x_y_and_z_at_300_k_w_per_m_k": [0.863, 0.874, 0.909], "by_temperature_w_per_m_k": {"100 K": 0.453, "150 K": 0.624, "200 K": 0.741, "250 K": 0.823, "300 K": 0.882, "400 K": 0.96, "500 K": 1.01, "600 K": 1.04}}, "dielectric_response": {"method": "Perturbation theory in r²SCAN+rVV10 by our DFT code, on a shifted 2×2×2 mesh, with the ions' part from the harmonic modes at Γ. One soft mode can dominate that part in a cell.", "known_error": "These weren't themselves checked against measurements. In 356 oxide cells both constants were a median 2% above those of a method in VASP, whose static constant erred by about 25% against measured oxides. That one was 1.6 to 1.8 times too high for five of nine films with much La or Zr, and only 0.4 to 0.6 of the four highest measured constants, those of Nb₂O₅, SrTa₂O₆, LaLuO₃ and a bismuth borate.", "electronic_dielectric_constant": 2.52, "static_dielectric_constant": 7.13, "mean_born_charges_e": {"Al": 2.63, "B": 2.14, "Ca": 2.39, "O": -1.7, "Si": 2.98}}, "run_times": ["r²SCAN+rVV10 relaxation, perturbation theory with a field and Allen–Feldman sums in our DFT code (103 atoms): 405 s on 16 vCPUs (AMD EPYC)."]}